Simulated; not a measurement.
{"formula": "Ba3CaTa2O9", "space_group": "P-3m1", "property": "phonon spectrum", "method": {"name": "harmonic phonons by finite displacements in r²SCAN", "program": "Our DFT code for the forces and phonopy 4.13 for the interpolation, with our own scripts for the force constants and sums", "known_error": "In our tests of r²SCAN, 11 of 136 crystals with a measured structure had an imaginary mode, and in 7 crystals whose lowest mode was at 20i to 73i cm⁻¹, VASP's lay within 9 cm⁻¹ of it."}, "notes": ["The force constants are from frozen waves at 4 distinct wavevectors, on a superlattice that is at least 11 Å across.", "The LO–TO splitting is from Born charges and ε∞ found by perturbation theory in our DFT code with r²SCAN.", "The optical frequencies at Γ are without the shift of the longitudinal modes.", "The zone's boundary is listed only where a wave doubles the cell.", "The dispersion's lines are in the reciprocal axes of the conventional cell, and run from Γ up to the wave that doubles the primitive cell. A point with * is interpolated, which is least sure for the lowest branches, and can make a real mode imaginary. At ζ = 0 the longitudinal modes have their shift for that direction.", "A negative frequency is an imaginary one.", "The values leave out spin–orbit coupling.", "The remaining notes are on the crystal's structure and ground state.", "In a wide-gap oxide of Ti, V, Nb, Ta, Mo or W, the gap in r²SCAN is typically 0 to 15% below the measured edge of absorption, by our tests."], "caution": "Some of these results are doubtful; see the notes after them.", "structure": {"cell": {"a": 5.908, "c": 7.298}, "sites": [["Ba", "1a", 0, 0, 0], ["Ba", "2d", "1/3", "2/3", 0.3324], ["Ca", "1b", 0, 0, 0.5], ["Ta", "2d", "1/3", "2/3", 0.8316], ["O", "3e", 0.5, 0, 0], ["O", "6i", 0.1772, 0.8228, 0.687]], "relaxed_in": "r²SCAN", "starting_structure": "a calculated one from the Materials Project"}, "values": {"has_imaginary_modes": true, "most_imaginary_frequency_cm-1": -47, "most_imaginary_at": "A", "highest_frequency_cm-1": 843, "optical_frequencies_at_gamma_cm-1": [71, 82, 84, 84, 84, 84, 86, 101, 101, 102, 107, 114, 114, 117, 117, 175, 175, 196, 221, 221, 235, 235, 236, 252, 286, 286, 300, 343, 343, 393, 393, 399, 409, 505, 505, 554, 627, 627, 636, 636, 824, 827], "highest_longitudinal_frequency_at_gamma_cm-1": 836, "frequencies_at_zone_boundary_cm-1": {"A": [-47, -43, -43, 63, 63, 66, 66, 82, 98, 98, 101, 108, 119, 119, 121, 126, 126, 140, 164, 183, 183, 229, 229, 234, 254, 254, 293, 293, 300, 318, 318, 389, 398, 398, 398, 422, 504, 504, 627, 627, 636, 636, 689, 814, 843], "M": [62, 69, 72, 75, 77, 81, 82, 83, 87, 105, 115, 119, 129, 131, 147, 149, 157, 179, 181, 194, 201, 207, 246, 254, 263, 291, 293, 313, 322, 335, 340, 347, 355, 408, 421, 431, 499, 509, 535, 631, 632, 647, 760, 808, 818], "L": [73, 76, 78, 78, 79, 84, 85, 88, 92, 100, 112, 122, 126, 131, 148, 157, 167, 170, 171, 192, 197, 214, 247, 254, 269, 284, 292, 298, 303, 324, 349, 351, 360, 404, 418, 430, 499, 509, 535, 627, 636, 652, 747, 812, 817]}, "dispersion_cm-1": {"(ζ, 0, 0)": {"ζ = 0": [0, 0, 0, 71, 82, 84, 84, 84, 86, 94, 101, 102, 107, 107, 114, 117, 117, 127, 175, 196, 210, 221, 235, 235, 236, 252, 285, 286, 300, 343, 343, 393, 393, 397, 399, 409, 505, 546, 554, 627, 627, 636, 736, 824, 827], "ζ = 1/4*": [47, 50, 69, 78, 80, 83, 84, 91, 91, 93, 107, 109, 116, 121, 126, 131, 147, 157, 184, 187, 207, 207, 234, 239, 267, 267, 287, 294, 310, 336, 340, 369, 384, 404, 413, 420, 502, 528, 543, 628, 635, 638, 746, 818, 822], "ζ = 1/2": [62, 69, 72, 75, 77, 81, 82, 83, 87, 105, 115, 119, 129, 131, 147, 149, 157, 179, 181, 194, 201, 207, 246, 254, 263, 291, 293, 313, 322, 335, 340, 347, 355, 408, 421, 431, 499, 509, 535, 631, 632, 647, 760, 808, 818]}, "(ζ, ζ, 0)": {"ζ = 0": [0, 0, 0, 71, 82, 84, 84, 84, 86, 94, 101, 102, 107, 107, 114, 117, 117, 127, 175, 196, 210, 221, 235, 235, 236, 252, 285, 286, 300, 343, 343, 393, 393, 397, 399, 409, 505, 546, 554, 627, 627, 636, 736, 824, 827], "ζ = 1/3*": [72, 72, 74, 77, 77, 86, 87, 93, 93, 106, 111, 111, 129, 129, 138, 153, 160, 160, 207, 207, 212, 216, 251, 251, 286, 305, 305, 310, 323, 326, 326, 333, 333, 421, 421, 426, 495, 521, 521, 628, 628, 651, 767, 811, 811], "ζ = 1/2": [62, 69, 72, 75, 77, 81, 82, 83, 87, 105, 115, 119, 129, 131, 147, 149, 157, 179, 181, 194, 201, 207, 246, 254, 263, 291, 293, 313, 322, 335, 340, 347, 355, 408, 421, 431, 499, 509, 535, 631, 632, 647, 760, 808, 818]}, "(0, 0, ζ)": {"ζ = 0": [0, 0, 0, 71, 82, 84, 84, 84, 84, 93, 101, 101, 107, 114, 114, 117, 117, 130, 175, 175, 196, 221, 221, 235, 235, 236, 286, 286, 300, 343, 343, 392, 393, 393, 399, 417, 505, 505, 627, 627, 636, 636, 687, 824, 836], "ζ = 1/4*": [22, 35, 35, 50, 50, 60, 81, 81, 88, 96, 96, 98, 112, 112, 126, 128, 129, 129, 179, 179, 183, 232, 232, 235, 237, 237, 289, 289, 300, 332, 332, 393, 396, 396, 396, 420, 505, 505, 627, 627, 636, 636, 688, 818, 840], "ζ = 1/2": [-47, -43, -43, 63, 63, 66, 66, 82, 98, 98, 101, 108, 119, 119, 121, 126, 126, 140, 164, 183, 183, 229, 229, 234, 254, 254, 293, 293, 300, 318, 318, 389, 398, 398, 398, 422, 504, 504, 627, 627, 636, 636, 689, 814, 843]}}, "density_of_states": {"bin_width_cm-1": 50, "percent_of_modes": [1, 20, 14, 9, 7, 10, 8, 4, 6, 1, 5, 1, 6, 0, 1, 1, 4], "percent_imaginary": 0.1}, "mean_frequency_cm-1": null, "zero_point_energy_meV_per_atom": null, "vibrational_entropy_J_per_K_mol_atoms": null, "isochoric_heat_capacity_J_per_K_mol_atoms": null}, "ground_state": {"method": "r²SCAN", "program": "our DFT code", "energy_above_hull_meV_per_atom": 0, "magnetic_order": "none"}, "notes_on_the_results": {"notes": ["There are imaginary modes at 1 of the 4 wavevectors that were calculated. The lowest calculated mode is 47i cm⁻¹ at A. It has 100% of its kinetic energy on O, and moves the atoms mostly perpendicular to c. O moves furthest. So the crystal would distort at 0 K, unless zero-point motion prevents it. Heat can make such a structure stable, which harmonic phonons can't show.", "The sums over the modes don't count as values, since they need every mode to be real. With every imaginary mode, which is 0.1% of all, taken as a real one of the same size, the sums over the zone give a mean frequency of 290 cm⁻¹, a zero-point energy of 54.0 meV per atom, and at 298 K an entropy of 26.1 and a heat capacity of 20.5 J/(K·mol of atoms). The lowest gap in the spectrum runs from 431 to 495 cm⁻¹."]}, "run_times": {"this_property": ["Our DFT code, r²SCAN single point, 17 runs (15 atoms, 4×4×4 k-mesh): 12 to 21 s each on 4 vCPUs (AMD EPYC), summing to 5.4 min.", "Our DFT code, r²SCAN single point, 36 runs (30 atoms, 32 k-points): 10 to 42 s each on 16 vCPUs, summing to 8.3 min.", "Our DFT code, r²SCAN DFPT permittivity and Born charges with their ground state (15 atoms, 4×4×4 k-mesh, further k-points of its own for the field's response): 12 s on 16 vCPUs (AMD EPYC).", "phonopy, phonon spectrum and thermal properties from given force constants (15 atoms): 4 s on 4 vCPUs (AMD EPYC).", "phonopy, phonon density of states from given force constants (15 atoms): 3 s on 4 vCPUs (AMD EPYC).", "phonopy, phonon dispersion from given force constants (15 atoms): 2 s on 4 vCPUs (AMD EPYC).", "Together these used 2.6 vCPU-hours."]}}